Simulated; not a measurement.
{"formula": "C9H5AsS2", "space_group": "P2_1/c", "property": "orbital make-up of the electronic states", "method": {"name": "r²SCAN+rVV10, with Löwdin's projections of the states", "program": "our DFT code", "known_error": "In our tests on 61 crystals, our DFT code and VASP agreed within 0.05 eV on a centre and 1 point on a share nine times in ten, but another choice of orbitals often changes a share by 10 to 60% of itself, and typically moves a centre by 0.1 eV, or by 0.3 for an early metal's d and 0.7 for a metal's p."}, "notes": ["Our DFT code projects the states on free atoms' orbitals, made orthogonal by Löwdin's method, and our own script averages over energy, so counts and shares are approximate.", "A shell's centre is the mean energy of the middle 80% of its filled states, over all its element's atoms, and its marks are the means around their 10% and 90% points. Its count includes its share of the bonds, so a formally empty shell has one too.", "Energies are from the valence-band top, and states are counted down to −12 eV, or −17 for C 2p, As 4s, As 4p and S 3p. A shell may have gaps between its marks, so its centre is a mean and needn't be a level. Weight in a distant band can pull a mark far out, and the centre too.", "The shares of the highest filled and the lowest empty state are means over any states that are degenerate with them. Those within 0.3 eV can differ, since a flatter band nearby can outweigh that state.", "The rest of the states lies in shells that aren't named, such as most elements' outer s, or in no orbital, as between the atoms."], "caution": "The crystal's structure or ground state is in some doubt; see the notes after the results.", "structure": {"cell": {"a": 10.377, "b": 6.127, "c": 15.244, "beta": 118.55}, "sites": [["C", "4e", 0.0232, 0.1495, 0.1856], ["C", "4e", 0.087, 0.1532, 0.9368], ["C", "4e", 0.0959, 0.5497, 0.3945], ["C", "4e", 0.1651, 0.0644, 0.2314], ["C", "4e", 0.2029, 0.6365, 0.7028], ["C", "4e", 0.2417, 0.6391, 0.4446], ["C", "4e", 0.2907, 0.1677, 0.3112], ["C", "4e", 0.3377, 0.5113, 0.5202], ["C", "4e", 0.4162, 0.0523, 0.341], ["H", "4e", 0.0045, 0.1966, 0.713], ["H", "4e", 0.2702, 0.7066, 0.9235], ["H", "4e", 0.2848, 0.177, 0.8431], ["H", "4e", 0.4531, 0.5379, 0.5699], ["H", "4e", 0.4744, 0.5921, 0.1015], ["As", "4e", 0.0793, 0.6737, 0.1029], ["S", "4e", 0.2567, 0.2217, 0.035], ["S", "4e", 0.3887, 0.6861, 0.7738]], "relaxed_in": "r²SCAN+rVV10", "starting_structure": "a measured one from the Crystallography Open Database"}, "values": {"filled_shells": {"C 2p": {"electrons_per_atom": 3.1, "centre_eV": -5.92, "lower_mark_eV": null, "upper_mark_eV": -1.7}, "H 1s": {"electrons_per_atom": 0.7, "centre_eV": -7.04, "lower_mark_eV": -10.3, "upper_mark_eV": -4.5}, "As 4s": {"electrons_per_atom": 1.6, "centre_eV": -9.4, "lower_mark_eV": -14.4, "upper_mark_eV": -2.2}, "As 4p": {"electrons_per_atom": 2.9, "centre_eV": -3.0, "lower_mark_eV": -8.0, "upper_mark_eV": -0.3}, "S 3p": {"electrons_per_atom": 3.9, "centre_eV": -4.33, "lower_mark_eV": -9.3, "upper_mark_eV": -1.3}}, "shares_within_0.3_eV_of_the_valence_band_top_percent": {"C 2p": 40, "S 3p": 31, "As 4p": 28, "the rest": 1}, "shares_within_0.3_eV_of_the_conduction_band_bottom_percent": {"C 2p": 59, "As 4p": 35, "S 3p": 2, "the rest": 5}, "shares_of_the_highest_filled_state_percent": {"C 2p": 41, "S 3p": 30, "As 4p": 27, "the rest": 1}, "shares_of_the_lowest_empty_state_percent": {"C 2p": 58, "As 4p": 35, "S 3p": 2, "the rest": 5}}, "ground_state": {"method": "r²SCAN+rVV10", "program": "our DFT code", "energy_above_hull_meV_per_atom": 274, "magnetic_order": "none"}, "notes_on_the_results": {"notes": ["Part of C 2p lies far down, among the s bands, which pull its lower mark down to −12.2 eV, so that isn't given as a value.", "The remaining notes are on the crystal's structure and ground state.", "In our tests on crystals of molecules, so narrow a gap in r²SCAN+rVV10 was typically 25 to 40% narrower than HSE06's, which may itself be too narrow."]}, "run_times": {"this_property": ["Our DFT code, r²SCAN+rVV10 single point with density of states (68 atoms, 36 k-points, 270-point k-mesh for the density of states): 3.9 min on 16 vCPUs (Intel Xeon)."]}}